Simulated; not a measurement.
{"formula": "Na4Rh3VS8", "space_group": "R-3m", "property": "altermagnetism and spin splitting", "method": {"name": "r²SCAN", "program": "dft", "known_error": "Its classing of a given order agreed with a second analysis for all 137 antiferromagnets in our tests, so it is as sure as the calculated order and structure."}, "notes": ["These values belong to the calculated collinear order, which may well not be the real one, and another order would have others.", "The remaining notes are on the crystal's structure and ground state.", "r²SCAN can choose the wrong magnetic order, or give one to a crystal that really has none."], "caution": "The crystal's structure or ground state is in some doubt; see the notes after the results.", "values": {"is_altermagnet": false, "largest_spin_moment_within_a_sphere_μB": 1.72}, "structure": {"cell": {"a": 7.204, "c": 18.997}, "sites": [["Na", "3a", 0, 0, 0], ["Na", "9e", 0.5, 0, 0], ["Rh", "9d", 0.5, 0, 0.5], ["V", "3b", 0, 0, 0.5], ["S", "6c", 0, 0, 0.2294], ["S", "18h", 0.1641, 0.8359, 0.1007]], "relaxed_in": "r²SCAN", "starting_structure": "a calculated one from the Alexandria database"}, "ground_state": {"method": "r²SCAN", "program": "dft", "energy_above_hull_meV_per_atom": 21, "magnetic_order": "antiferromagnetic"}, "notes_on_the_results": {"notes": ["In the calculated order, spins are opposed in 2/3 of the V–V pairs at 7.20 Å and in 1/3 at 7.58 Å. The real crystal's pattern can be another.", "It isn't an altermagnet, since a translation takes one spin's atoms to the other's, which makes the two spins' bands the same at every k-point. None of the orders that were searched is one.", "The remaining notes are on the crystal's structure and ground state.", "Without a U, the gap in r²SCAN of a compound with moments on an open d shell can be several times too narrow."]}}